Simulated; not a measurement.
{"formula": "La(SeO3)2", "space_group": "C2/c", "property": "lattice thermal conductivity", "of": {"temperature_K": 300}, "method": {"name": "harmonic phonons by finite displacements in r²SCAN", "program": "Our DFT code for the forces and phonopy 4.13 for the interpolation, with our own scripts for the force constants and sums", "known_error": "In our tests of r²SCAN, 11 of 136 crystals with a measured structure had an imaginary mode, and in 7 crystals whose lowest mode was at 20i to 73i cm⁻¹, VASP's lay within 9 cm⁻¹ of it."}, "notes": ["The electrons are smeared by 0.15 eV, which weakens any anomaly that comes from the Fermi surface.", "The k-points can move a metal's low modes far: in our tests a denser mesh raised one by half in one metal, and made a large imaginary one real in another.", "The spectrum is that of this magnetic state, and weak moments that the real metal lacks could hide an instability.", "Wavevectors q are in the reciprocal axes of the conventional cell.", "The remaining notes are on the crystal's structure and ground state.", "Without a U, r²SCAN can turn an insulating oxide or halide with moments into a metal.", "r²SCAN can give a metal moments that are too large, or that the real one lacks, and can choose the wrong order."], "caution": "Some of these results are doubtful; see the notes after them.", "structure": {"cell": {"a": 11.32, "b": 8.053, "c": 7.421, "beta": 124.87}, "sites": [["La", "4e", 0, 0.1579, 0.25], ["Se", "8f", 0.1899, 0.4928, 0.7106], ["O", "8f", 0.0993, 0.333, 0.0844], ["O", "8f", 0.133, 0.0449, 0.6402], ["O", "8f", 0.1852, 0.3867, 0.5068]], "relaxed_in": "r²SCAN", "starting_structure": "a calculated one from the Alexandria database"}, "values": {"conductivity_W_per_m_K": null}, "ground_state": {"method": "r²SCAN", "program": "our DFT code", "energy_above_hull_meV_per_atom": 101, "magnetic_order": "antiferromagnetic", "kind_of_order_is_decided_in_this_method": false}, "notes_on_the_results": {"notes": ["No conductivity was calculated, since the Boltzmann equation needs every phonon to be real.", "The imaginary modes weren't calculated again with more k-points, although too few can make one where the bands are steep.", "There are imaginary modes at 3 of the 6 wavevectors that were calculated. The lowest calculated mode is 172i cm⁻¹ at the zone-boundary point q = (1, 0, 0). It has 76% of its kinetic energy on O and 18% on Se. O moves furthest. So in r²SCAN the crystal would distort at 0 K, but that functional can invent such a mode in a magnetic metal. In our test it gave a stable ferromagnet (hcp Co) a mode of about 250i cm⁻¹ in two codes, where PBEsol has a real one at 266 cm⁻¹.", "The remaining notes are on the crystal's structure and ground state.", "Another structure of this formula, one built by analogy with a form of CeSe₂O₆, in space group P2_1/c, lies 6 meV per atom below the crystal.", "The magnetic order is undecided, since the lowest states are too close to rank with confidence."]}, "run_times": {"this_property": ["Our DFT code, r²SCAN single point, 125 runs (spin-polarised): from 45 s (18 atoms, 192 k-points) to 5.6 min (36 atoms, 96 k-points) on 16 vCPUs, summing to 6.1 h.", "phonopy, phonon spectrum and thermal properties from given force constants (18 atoms): 2 s on 4 vCPUs (Intel Xeon).", "phonopy, phonon density of states from given force constants (18 atoms): 1 s on 4 vCPUs (Intel Xeon).", "Together these used 98 vCPU-hours."]}}